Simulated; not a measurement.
{"formula": "MgHg2S3", "space_group": "Cmc2_1", "property": "point defect", "of": {"defect": "interstitial S"}, "method": {"name": "HSE06 supercell at one k-point, with the atoms held where r²SCAN+rVV10 left them after a search in PBEsol, and corrected for its size", "program": "VASP 6.6.1, with our DFT code for the band gap and the permittivities, and pydefect 0.10.1 for the correction"}, "notes": ["Charges from +4 to −2 were calculated, in a supercell of 48 atoms whose images lie 9.8 Å apart. There, at one mean-value k-point, away from Γ, VASP relaxed 23 defect structures with PBEsol, and then, with r²SCAN+rVV10, the best at each charge that the defect held. A relaxation stops, often at its first step in the second functional, once it is predicted to gain under 4 meV more in the first or 8 meV in the second, and that gain is counted. One that runs out of steps may have up to 50 meV left. The size correction (after Kumagai and Oba) uses a static permittivity of 12.3 to 14.3 by axis.", "Each charge's spin was chosen at a k-point that splits degenerate levels, and in PBEsol unless another came close there, so a higher one may be the true one. Only its likeliest places were calculated, so a lower one may have been missed. Only the nearest neighbours are listed, so longer bonds may be left out.", "The remaining notes are on the crystal's structure and ground state.", "Without spin–orbit coupling, a narrow gap in r²SCAN+rVV10 of a compound of Sb, Te, Hg or Tl can be too wide as well as too narrow."], "caution": "Some of these results are doubtful; see the notes after them.", "structure": {"cell": {"a": 12.297, "b": 7.113, "c": 6.719}, "sites": [["Mg", "4a", 0, 0.1656, 0], ["Hg", "8b", 0.1652, 0.3282, 0.4989], ["S", "4a", 0, 0.1514, 0.3625], ["S", "8b", 0.1608, 0.3306, 0.8799]], "relaxed_in": "r²SCAN+rVV10", "starting_structure": "a calculated one from the Alexandria database"}, "values": {"host_band_gap_eV": 1.75, "stable_charges": [4, 3, 2, 0], "further_charges_may_be_stable": true, "transition_levels": [{"charges": "+4/+3", "above_valence_band_eV": 0.06, "below_conduction_band_eV": 1.69}, {"charges": "+3/+2", "above_valence_band_eV": 0.1, "below_conduction_band_eV": 1.65}, {"charges": "+2/0", "above_valence_band_eV": 0.76, "below_conduction_band_eV": 1.0}]}, "ground_state": {"method": "r²SCAN+rVV10", "program": "our DFT code", "energy_above_hull_meV_per_atom": 53, "magnetic_order": "none"}, "notes_on_the_results": {"notes": ["VASP then ran HSE06 on five of the defect's structures and on the perfect cell, with the atoms held. Those are the states that were stable in r²SCAN or might become so, and the hybrid hasn't tested any other charge. The valence-band top is the perfect cell's highest level, moved by r²SCAN's step from its k-point to the true top, and the gap of 1.8 eV is HSE06's by our DFT code. These values leave out spin–orbit coupling, which narrows the ground state's gap by 0.03 eV.", "As the Fermi level rises through the gap, the defect's charge goes from +4 to +3, then +2, then 0. (+4/+3) lies 0.06 eV above the valence-band top and 1.69 eV below the conduction-band bottom. (+3/+2) lies 0.10 eV above the valence-band top and 1.65 eV below the conduction-band bottom. (+2/0) lies 0.76 eV above the valence-band top and 1.00 eV below the conduction-band bottom. It takes more than one electron at once (negative U), and there the charge +1 lies 0.16 eV higher. No negative state was found to be stable in the gap.", "Counting from the valence-band top, the study from r²SCAN+rVV10's energies, in the same gap, has (+4/+3) at 0.05 eV; (+3/+2) at 0.10 eV; (+2/0) at 0.67 eV.", "At a charge of 0, it has 1 S at 2.09 Å, 1 Mg at 2.49 Å and 1 Hg at 2.54 Å, and one S atom has moved 1.0 Å away from it. At a charge of +2, it has 2 S at 2.09 Å, and one Hg atom has moved 1.2 Å away from it. At a charge of +3, with one unpaired electron and 46% of the atoms' spin on one S, it has 2 S at 2.02 Å. At a charge of +4, it has 3 S at 2.05 to 2.14 Å, and 2 Hg atoms have moved 1.1 Å away from it.", "At a charge of +4 at least one starting structure didn't settle, or rearranged the whole cell, and is left out. That near the valence-band top, and at so high a charge, (+4/+3) and (+3/+2) may not lie in the gap at all, given the error of the correction for the cell's size. The search stops at a charge of +4, though the defect has more electrons to lose. So a level may be missing where the Fermi level is low.", "The charge +3 is stable by only 0.02 eV, which is within this method's error, so it may not be stable at all."], "on_the_method": {"known_error": "This sort of defect wasn't checked systematically, but donors' levels deeper than 0.1 eV were 0.3 eV from measured ones on average, and anion vacancies' 0.5 eV."}}, "run_times": {"this_property": ["Our DFT code, r²SCAN single point, 2 runs (12 atoms): 12 s (36 k-points) and 14 s (128 k-points) on 4 vCPUs (AMD EPYC).", "Our DFT code, r²SCAN single point with band energies, 2 runs (12 atoms, 36 k-points): 11 s (bands at 4 k-points) and 29 s (bands at 57 k-points) on 4 vCPUs (AMD EPYC).", "Our DFT code, HSE06 single point (12 atoms, 64 k-points): 79 s on 16 vCPUs (AMD EPYC).", "Our DFT code, r²SCAN single point with band energies (12 atoms, 64 k-points, bands at 4 k-points): 18 s on 4 vCPUs (AMD EPYC).", "Our DFT code, r²SCAN DFPT Γ-point phonons, permittivity and Born charges with their ground state (12 atoms, 96 k-points, 288-point k-mesh for the density and further k-points of its own for the field's response): 2.7 min on 16 vCPUs (AMD EPYC).", "pydefect, finite-size charge corrections, 28 runs: 2 to 3 s each on 4 vCPUs, summing to 61 s.", "Its runs, timed or not, include those on the perfect crystal, and the semilocal search for the defect's structures."]}}